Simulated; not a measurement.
{"formula": "Cd7ZnTe8", "space_group": "F-43m", "property": "Seebeck coefficient against doping and temperature", "of": {"carriers": "electrons"}, "method": {"name": "Boltzmann equation at a constant relaxation time, on HSE06's bands with spin–orbit coupling, as our own script fitted them to its levels and r²SCAN's", "program": "The DFT code and BoltzTraP2 26.3.1", "known_error": "In our tests on 16 doped crystals with gaps under 1 eV in r²SCAN, it missed 66 measured coefficients by 20 μV/K in the median, and nine in ten by under 70."}, "notes": ["BoltzTraP2 interpolated the bands from 49 k-points that symmetry leaves distinct, and misses further points near the edges by about 1 meV.", "Each mass is that of one parabolic band with as many electrons and the same conductivity or Seebeck coefficient.", "While one sign of carrier conducts, the coefficient depends on how the relaxation time changes with energy, and not on its length. The second set of values has scattering in proportion to the density of states, which in doped crystals missed measurements by more, nearly always falling short, and sometimes had the wrong sign.", "The highest power factor is sought among the dopings of 10¹⁷ to 10²¹ per cm³ that give the coefficient the carriers' own sign, and leave the Fermi level within 0.5 eV of the gap.", "Doping only moves the Fermi level in the static crystal's bands, which is crude at 10²¹ per cm³. Phonon drag and polarons are left out, and whether the crystal can be so doped or so heated isn't calculated.", "The remaining notes are on the crystal's structure and ground state.", "Without spin–orbit coupling, a narrow gap in r²SCAN+rVV10 of a compound of Sb, Te, Hg or Tl can be too wide as well as too narrow.", "With spin–orbit coupling a gap in r²SCAN+rVV10 is usually too narrow, so it needn't be nearer the real one than the gap without."], "caution": "Some of these results are doubtful; see the notes after them.", "structure": {"cell": {"a": 12.924}, "sites": [["Cd", "4a", 0, 0, 0], ["Cd", "24g", 0.0015, 0.25, 0.25], ["Zn", "4b", 0.5, 0.5, 0.5], ["Te", "16e", 0.3804, 0.3804, 0.3804], ["Te", "16e", 0.8749, 0.8749, 0.8749]], "relaxed_in": "r²SCAN+rVV10", "starting_structure": "an ordered model of a disordered alloy, made by putting other elements into a structure from the Materials Project or the Crystallography Open Database and relaxing it with the learned potential PET-OMat"}, "values": {"net_doping_per_cm3": [1e+18, 1e+19, 1e+20, 1e+21], "seebeck_coefficient_microvolt_per_K": {"300 K": [-208, -68, null, null], "600 K": [-297, -127, null, null], "900 K": [-354, -173, null, null]}, "seebeck_coefficient_with_scattering_by_density_of_states_microvolt_per_K": {"300 K": [-159, -36, null, null], "600 K": [-239, -76, null, null], "900 K": [-290, -112, null, null]}, "conductivity_over_relaxation_time_1e18_per_ohm_m_s": {"300 K": [0.25, 2.2, null, null], "600 K": [0.23, 2.1, null, null], "900 K": [0.21, 2.0, null, null]}, "undoped_seebeck_coefficient_microvolt_per_K": {"900 K": -478}, "undoped_seebeck_coefficient_with_scattering_by_density_of_states_microvolt_per_K": {"900 K": -733}, "undoped_conductivity_over_relaxation_time_1e18_per_ohm_m_s": {"900 K": 0.0012}, "undoped_carriers_of_each_sign_per_cm3": {"900 K": 4600000000000000.0}, "fermi_level_above_the_conduction_band_bottom_eV": {"300 K": [0.01, 0.15, null, null], "600 K": [-0.04, 0.13, null, null], "900 K": [-0.12, 0.1, null, null]}, "conductivity_mass_in_electron_masses": {"300 K": [0.11, 0.13, null, null], "600 K": [0.12, 0.13, null, null], "900 K": [0.13, 0.14, null, null]}, "seebeck_mass_in_electron_masses": {"300 K": [0.1, 0.11, null, null], "600 K": [0.11, 0.11, null, null], "900 K": [0.11, 0.12, null, null]}, "highest_power_factor_over_relaxation_time_1e10_W_per_m_K2_s": {"300 K": 1.2, "600 K": 3.4, "900 K": 6.1}, "doping_at_that_power_factor_per_cm3": {"300 K": 3e+18, "600 K": 9e+18, "900 K": 2e+19}, "seebeck_coefficient_at_that_power_factor_microvolt_per_K": {"300 K": -134, "600 K": -136, "900 K": -136}, "gap_of_these_bands_eV": 1.32}, "ground_state": {"method": "r²SCAN+rVV10", "program": "dft", "energy_above_hull_meV_per_atom": 7, "magnetic_order": "none"}, "notes_on_the_results": {"notes": ["The bands are r²SCAN's, corrected by a fit to HSE06's own levels at 33 k-points. Near the edges the fit misses a point that is left out of it by about 1 meV, on average.", "The bands have a gap of 1.32 eV, against a gap of 0.97 eV in r²SCAN with spin–orbit coupling.", "Within 0.3 eV of their bottom, the conduction bands have minima at Γ (one valley).", "The undoped values hang on the gap, and the coefficient above all on the assumption that electrons and holes have the same relaxation time. At 900 K they hold only for a perfect crystal, since a real one's defects can outnumber so few carriers. At 300 and 600 K the gap is too wide for the sums to give them.", "A null Seebeck coefficient at one doping is where the Fermi level would lie over 0.5 eV beyond the gap, which wasn't calculated.", "The remaining notes are on the crystal's structure and ground state.", "The ground state's band edges weren't searched for again with spin–orbit coupling, so its gap with that may be too wide."]}, "run_times": {"this_property": ["r²SCAN single point, 2 runs (16 atoms): 9 s (16 k-points) and 15 s (4×4×4 k-mesh) on 4 vCPUs (AMD EPYC).", "r²SCAN single point with band energies, 2 runs (16 atoms, 16 k-points): 8 s (bands at 2 k-points) and 26 s (bands at 22 k-points) on 4 vCPUs (AMD EPYC).", "r²SCAN+SOC single point with band energies, 6 runs (16 atoms, 16 k-points): from 15 s (bands at 2 k-points) to 71 s (bands at 33 k-points) on 16 vCPUs (AMD EPYC), summing to 3.0 min.", "Gaussian-process model of a hybrid's correction to the bands, 3 runs: 1 s each on 4 vCPUs (AMD EPYC), summing to 3 s.", "HSE06+SOC single point with band energies, 5 runs (16 atoms, 2×2×2 k-mesh, bands at 6 k-points, light settings): 2.9 to 4.8 min each on 32 vCPUs (AMD EPYC), summing to 20 min.", "BoltzTraP2, band interpolation and Boltzmann transport (16 atoms, 24 bands, 49 irreducible k-points): 4 s on 4 vCPUs (AMD EPYC).", "BoltzTraP2, band interpolation and search for valleys (16 atoms, 24 bands, 49 irreducible k-points): 2 s on 4 vCPUs (AMD EPYC).", "Together these used 12 vCPU-hours."]}}